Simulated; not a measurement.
{"series": "Fluorite oxides with 1 Ba on cation sites and 1 anion vacancy, in a cell of 32 formula units, as a (111) film at +1% strain", "what_changes": "the host", "about": "These values are gathered from the members' own records, and the series may have further members that aren't given here. A pair of members is compared in the methods that have both. The methods disagree on it if two put it in opposite orders, each by more than any stated margin, and it's otherwise too close to tell if one is within that margin. Signs are counted likewise. A percentage is null where the mean size is within the margin. Agreement between methods doesn't show that they're right.", "quantities": [{"quantity": "the monoclinic (P2₁/c) phase's energy over that of the polar phase in the film's named orientation, in meV per formula unit"}, {"quantity": "the tetragonal (P4₂/nmc) phase's energy over that of the polar phase in the film's named orientation, in meV per formula unit"}, {"quantity": "the best-oriented polar phase's energy over that of the polar phase in the film's named orientation, in meV per formula unit"}, {"quantity": "the polar phase's gap, in eV", "methods_and_checks": ["DFT, from structures that the learned potential PET-MAD proposed. Each semilocal functional has its own relaxations, and any other method is a single point on those of r²SCAN+rVV10. A film is a bulk cell, strained from its own composition's stress-free polar phase. The gap counts a defect's level. The nearest checks against measurements follow. The HSE06 gap, against a film of Hf0.5Zr0.5O2: 6% too high on 1 value (mark 10%). This met our marks."], "members": [{"member": "Hf0.5Zr0.5O2", "r²SCAN+rVV10": 4.3, "r²SCAN": 4.31, "PBEsol": 3.78, "LDA": 3.78}, {"member": "HfO2", "r²SCAN+rVV10": 4.51, "r²SCAN": 4.53, "PBEsol": 3.95, "LDA": 3.93}, {"member": "ZrO2", "r²SCAN+rVV10": 4.21, "r²SCAN": 4.22, "PBEsol": 3.69, "LDA": 3.7}], "agreement": {"margin": 0.03, "all methods": {"on_each_member's_sign": {"agree": 3, "disagree": 0}, "on_each_pair's_order": {"agree": 3, "disagree": 0}}, "r²SCAN against r²SCAN+rVV10": {"on_each_member's_sign": {"agree": 3, "disagree": 0}, "on_each_pair's_order": {"agree": 3, "disagree": 0}, "mean_difference": 0.0133, "mean_absolute_difference_as_percent_of_the_mean_size": 0.3, "mean_absolute_difference_in_changes_between_members_as_percent_of_their_mean_size": 3.3}, "PBEsol against r²SCAN+rVV10": {"on_each_member's_sign": {"agree": 3, "disagree": 0}, "on_each_pair's_order": {"agree": 3, "disagree": 0}, "mean_difference": -0.533, "mean_absolute_difference_as_percent_of_the_mean_size": 12.3, "mean_absolute_difference_in_changes_between_members_as_percent_of_their_mean_size": 13.3}, "LDA against r²SCAN+rVV10": {"on_each_member's_sign": {"agree": 3, "disagree": 0}, "on_each_pair's_order": {"agree": 3, "disagree": 0}, "mean_difference": -0.537, "mean_absolute_difference_as_percent_of_the_mean_size": 12.4, "mean_absolute_difference_in_changes_between_members_as_percent_of_their_mean_size": 23.3}}}, {"quantity": "the barrier to uniform reversal across the cation planes, in meV per formula unit"}, {"quantity": "the barrier on the lowest free path found, in meV per formula unit"}, {"quantity": "the polarisation that reverses across the cation planes, in μC/cm²", "methods_and_checks": ["DFT, from structures that the learned potential PET-MAD proposed. Each semilocal functional has its own relaxations, and any other method is a single point on those of r²SCAN+rVV10. A film is a bulk cell, strained from its own composition's stress-free polar phase. The nearest checks against measurements follow, for r²SCAN+rVV10. The polarisation by the tetragonal route, against spontaneous ones inferred from Y-doped HfO2 films: 12% off on 3 values (mark 20%). This met our marks. That polarisation, against √3 times the remanent one of (111) HfO2 films with Ce, Y or Zr: 2.1 times as large on 5 values (mark 20%); the changes are 46% off; 2 of 2 go the right way. This missed our marks. A remanent value counts only the part of a film that is polar and switches."], "members": [{"member": "Hf0.5Zr0.5O2", "r²SCAN+rVV10": 65.6, "r²SCAN": 67.2, "PBEsol": 65.6, "LDA": 65.2}, {"member": "HfO2", "r²SCAN+rVV10": 66.4, "r²SCAN": 68.1, "PBEsol": 66.4, "LDA": 65.9}, {"member": "ZrO2", "r²SCAN+rVV10": 65.2, "r²SCAN": 66.8, "PBEsol": 65.2, "LDA": 64.8}], "agreement": {"margin": 0.3, "all methods": {"on_each_member's_sign": {"agree": 3, "disagree": 0}, "on_each_pair's_order": {"agree": 3, "disagree": 0}}, "r²SCAN against r²SCAN+rVV10": {"on_each_member's_sign": {"agree": 3, "disagree": 0}, "on_each_pair's_order": {"agree": 3, "disagree": 0}, "mean_difference": 1.63, "mean_absolute_difference_as_percent_of_the_mean_size": 2.5, "mean_absolute_difference_in_changes_between_members_as_percent_of_their_mean_size": 8.3}, "PBEsol against r²SCAN+rVV10": {"on_each_member's_sign": {"agree": 3, "disagree": 0}, "on_each_pair's_order": {"agree": 3, "disagree": 0}, "mean_difference": 0.0, "mean_absolute_difference_as_percent_of_the_mean_size": 0.0, "mean_absolute_difference_in_changes_between_members_as_percent_of_their_mean_size": 0.0}, "LDA against r²SCAN+rVV10": {"on_each_member's_sign": {"agree": 3, "disagree": 0}, "on_each_pair's_order": {"agree": 3, "disagree": 0}, "mean_difference": -0.433, "mean_absolute_difference_as_percent_of_the_mean_size": 0.7, "mean_absolute_difference_in_changes_between_members_as_percent_of_their_mean_size": 8.3}}}]}